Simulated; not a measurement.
{"formula": "ZnSO4·7H2O", "space_group": "P2_12_12_1", "property": "the elastic constants, and the bulk, shear and Young's moduli", "method": {"name": "small strains, starting from the crystal as relaxed in optB86b-vdW", "program": "VASP 6.6.1", "run_in": "optB86b-vdW", "as_run": ["VASP strained the relaxed crystal, in optB86b-vdW."], "in_general": "The cell is strained slightly along each independent direction, its atoms are relaxed, and the elastic constants are read from the stresses, in the ground state's own method and magnetic order. The moduli are Hill's means for a dense polycrystal at 0 K. They say how a perfect crystal gives at first, and nothing of when it yields or breaks. Our DFT code, VASP or ABINIT gives the forces and stresses, and our own scripts fit the constants to them. Outside our DFT code they also relax the atoms, and they correct VASP's stress for its cutoff.", "caveats": ["The moduli of chains, molecules or separate atoms can depend strongly on how dispersion forces are treated. In our tests on seven such crystals, rVV10 multiplied r²SCAN's bulk modulus by 1.0 to 2.1, most in a noble gas and least in those with hydrogen bonds."]}, "notes": ["VASP strained the relaxed crystal, in optB86b-vdW.", "The moduli of chains, molecules or separate atoms can depend strongly on how dispersion forces are treated. In our tests on seven such crystals, rVV10 multiplied r²SCAN's bulk modulus by 1.0 to 2.1, most in a noble gas and least in those with hydrogen bonds."], "values": {"bulk_modulus_in_GPa": 29, "shear_modulus_in_GPa": 12, "Young's_modulus_in_GPa": 31}, "structure": {"cell": {"a": 6.686, "b": 11.826, "c": 11.972}, "sites": [["Zn", "4a", 0.0401, 0.083, 0.3956], ["H", "4a", -0.0141, 0.5162, 0.3656], ["H", "4a", 0.0132, 0.8972, 0.5257], ["H", "4a", 0.0242, 0.6379, 0.8859], ["H", "4a", 0.0518, 0.5676, 0.4818], ["H", "4a", 0.1026, 0.2679, 0.2763], ["H", "4a", 0.1335, 0.7659, 0.1985], ["H", "4a", 0.089, 0.9056, -0.0042], ["H", "4a", 0.2267, 0.5823, 0.9376], ["H", "4a", 0.163, 0.7788, 0.9642], ["H", "4a", 0.1973, 0.879, 0.4449], ["H", "4a", 0.1856, 0.4208, 0.7254], ["H", "4a", 0.1973, 0.9196, 0.7219], ["H", "4a", 0.2427, 0.5446, 0.68], ["H", "4a", 0.2549, 0.9526, 0.2465], ["S", "4a", 0.0023, 0.2227, 0.8258], ["O", "4a", -0.0005, 0.2449, 0.3317], ["O", "4a", 0.0176, 0.3495, 0.8262], ["O", "4a", 0.0659, 0.4999, 0.4338], ["O", "4a", 0.0723, 0.1766, 0.9343], ["O", "4a", 0.0656, 0.918, 0.4514], ["O", "4a", 0.1085, 0.632, 0.9538], ["O", "4a", 0.1321, 0.1773, 0.7321], ["O", "4a", 0.2082, 0.6876, 0.6947], ["O", "4a", 0.1906, 0.0287, 0.2422], ["O", "4a", 0.1864, 0.8605, 0.9512], ["O", "4a", 0.2415, 0.538, 0.1663]], "relaxed_in": "optB86b-vdW", "starting_structure": "a measured one from the Crystallography Open Database"}, "notes_on_the_results": {"notes": ["Elastic constants in GPa (atoms relaxed under strains of about 1%, x along a and y in the plane of a and b): C₁₁ = 41.4, C₁₂ = 23.9, C₁₃ = 23.6, C₂₂ = 45.1, C₂₃ = 22.0, C₃₃ = 36.7, C₄₄ = 12.1, C₅₅ = 11.2, C₆₆ = 19.3.", "A polycrystal, by Hill's mean: bulk modulus 29.0 GPa, shear modulus 11.6 GPa, Young's modulus 30.7 GPa, Poisson's ratio 0.32."]}, "run_times": {"this_calculation": ["The learned potential PET-OMat, finite-difference Hessian to precondition DFT's relaxation, 7 runs (108 atoms): 79 s to 2.1 min each on 4 vCPUs (AMD EPYC), summing to 14 min.", "VASP, optB86b-vdW relaxation in a fixed cell for the elastic constants, 7 runs (108 atoms, 24 k-points): from 25 min (2 steps) to 2.1 h (8 steps) on 32 vCPUs, summing to 8.7 h.", "Together these used 281 vCPU-hours."]}}